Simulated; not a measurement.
{"formula": "Cs3Nb2AsSe11", "space_group": "Cc", "property": "relaxed structure and ground state", "method": {"name": "PBE0", "program": "dft", "in_general": "The crystal is relaxed with density functional theory in a plane-wave PAW code, using PBE0, a hybrid functional with a quarter of exact exchange, with spin. DFT starts from a learned potential's guess (PET-MAD or PET-OMat) where that lies near the starting structure, and from the starting structure too where the guess goes far. A few collinear magnetic orders are tried wherever a moment survives, and the relaxation keeps the starting symmetry unless such an order lowers it. All this is at 0 K, for perfectly ordered crystals, without zero-point energy, spin–orbit coupling, a Hubbard U or long-range dispersion forces. Here r²SCAN relaxes each crystal first and searches its magnetic orders. PBE0 then relaxes it again on a coarser k-mesh, and its energy is corrected to the usual mesh by the change that r²SCAN shows between the two. In HSE06, where we tested it, that leaves an error of about 2 meV per atom in an insulator, and up to 20 in a metal. Where both functionals give a crystal no moments and a gap of over 0.15 eV, and r²SCAN shows that the coarser mesh displaces its structure, that is corrected in the same way.", "caveats": ["Here k is in the reciprocal axes of the conventional cell. PBE0 is meant for wide gaps. In our tests, those that it put under 5 eV were 0.5 eV too wide on average, though ZnO's and AgCl's were a little too narrow."]}, "values": {"volume_Å3_per_atom": 33.71, "density_g_per_cm3": 4.43, "formation_energy_eV_per_atom": -0.879, "band_gap_eV": 2.7, "least_direct_gap_eV": 2.79, "magnetic_order": "none"}, "structure": {"cell": {"a": 15.491, "b": 14.332, "c": 10.398, "beta": 96.81}, "sites": [["Cs", "4a", 0, 0.0692, 0], ["Cs", "4a", 0.111, 0.4197, 0.7581], ["Cs", "4a", 0.2544, 0.0746, 0.6653], ["Nb", "4a", 0.1982, 0.2312, 0.2723], ["Nb", "4a", 0.3829, 0.2982, 0.0896], ["As", "4a", 0.466, 0.1668, 0.8323], ["Se", "4a", 0.0259, 0.1646, 0.6694], ["Se", "4a", 0.0947, 0.303, 0.0865], ["Se", "4a", 0.1142, 0.3357, 0.4255], ["Se", "4a", 0.1358, 0.0902, 0.3269], ["Se", "4a", 0.2096, 0.2112, 0.0246], ["Se", "4a", 0.2976, 0.4494, 0.0269], ["Se", "4a", 0.2998, 0.3993, 0.2408], ["Se", "4a", 0.3176, 0.2601, 0.4659], ["Se", "4a", 0.3633, 0.1782, 0.2904], ["Se", "4a", 0.3983, 0.1183, 0.0198], ["Se", "4a", 0.4017, 0.3162, 0.8428]], "relaxed_in": "PBE0", "starting_structure": "a measured one from the Crystallography Open Database", "before_relaxation": {"space_group": "Cc", "cell": {"a": 15.254, "b": 13.748, "c": 10.187, "beta": 98.37}, "sites": [["Cs", "4a", 0, 0.0683, 0], ["Cs", "4a", 0.1088, 0.4239, 0.7581], ["Cs", "4a", 0.2521, 0.0761, 0.6726], ["Nb", "4a", 0.1986, 0.2302, 0.2736], ["Nb", "4a", 0.3805, 0.2973, 0.0875], ["As", "4a", 0.4662, 0.1649, 0.8272], ["Se", "4a", 0.0277, 0.1669, 0.6697], ["Se", "4a", 0.0895, 0.3078, 0.084], ["Se", "4a", 0.1156, 0.336, 0.4323], ["Se", "4a", 0.1316, 0.0873, 0.3293], ["Se", "4a", 0.2045, 0.2109, 0.0186], ["Se", "4a", 0.2949, 0.4583, 0.0279], ["Se", "4a", 0.3017, 0.4036, 0.2461], ["Se", "4a", 0.3247, 0.2558, 0.4738], ["Se", "4a", 0.3655, 0.17, 0.2918], ["Se", "4a", 0.3957, 0.1104, 0.0126], ["Se", "4a", 0.3973, 0.3198, 0.8341]]}}, "measured": ["Measured at an unlisted temperature: a = 15.254 Å, b = 13.748 Å, c = 10.187 Å and β = 98.37° (Do and Kanatzidis, Journal of Alloys and Compounds 381, 41, 2004; COD 1536475). The relaxed volume is 8.4% larger. In the measured cell, the relaxed fractional coordinates put every atom within 0.15 Å of its measured place."], "notes_on_the_results": {"notes": ["Relaxed Cs₃Nb₂AsSe₁₁: space group Cc, 34 atoms in the primitive cell, 33.71 Å³ per atom, 4.43 g/cm³", "Neighbours: Cs1 has 11 Se at 3.62 to 4.36 Å [1 more Se at 4.61 Å]. Cs2 has 11 Se at 3.67 to 4.39 Å and 1 As at 4.31 Å [1 more Se at 4.72 Å]. Cs3 has 10 Se at 3.54 to 4.43 Å and 1 As at 3.76 Å [1 more Se at 4.67 Å]. Nb1 has 7 Se at 2.34 to 2.92 Å [distorted NbSe₇ pentagonal bipyramid]. Nb2 has 7 Se at 2.33 to 2.96 Å [distorted NbSe₇ pentagonal bipyramid]. As has 3 Se (1 at 2.37, 1 at 2.39 and 1 at 2.42 Å) and 2 Cs at 3.76 and 4.31 Å. Se1 and Se4 have 1 Nb at 2.33 to 2.34 Å and 4 Cs at 3.54 to 3.96 Å. Se2 and Se6 have 1 Se at 2.33 to 2.36 Å, 1 Nb at 2.57 to 2.58 Å (Se–Se–Nb 63 to 64°) and 3 Cs (2 at 3.62 to 3.84 and 1 at 4.35 to 4.39 Å). Se3 has 1 As at 2.39 Å, 1 Nb at 2.64 Å (As–Se–Nb 105°) and 2 Cs at 3.67 and 3.91 Å. Se5 has 1 Se at 2.36 Å, 2 Nb at 2.62 and 2.96 Å and 4 Cs at 3.82 to 4.38 Å. Se7 has 1 Se at 2.33 Å, 2 Nb at 2.59 and 2.92 Å and 2 Cs at 3.89 and 3.93 Å. Se8 has 1 Se at 2.35 Å, 1 Nb at 2.60 Å (Se–Se–Nb 65°) and 2 Cs at 3.58 and 3.72 Å. Se9 has 1 Se at 2.35 Å, 2 Nb at 2.65 and 2.75 Å and 2 Cs at 4.14 Å. Se10 and Se11 have 1 As at 2.37 to 2.42 Å, 1 Nb at 2.63 to 2.70 Å (As–Se–Nb 90 to 93°) and 3 Cs at 3.92 to 4.43 Å. The shortest Nb–Nb distance is 3.74 Å.", "Formation energy: −0.879 eV per atom, from bcc Cs (space group Im-3m), bcc Nb (space group Im-3m), grey As (space group R-3m) and trigonal Se (space group P3_121).", "Magnetism: no moments.", "r²SCAN had relaxed the crystal to 33.01 Å³ per atom.", "Band gap (PBE0): 2.70 eV, indirect, from Γ to a point near k = (0.98, 0, −0.45). The least direct gap is 2.79 eV, at a point near k = (0.83, 0, −0.5). On this structure r²SCAN's gap is 1.50 eV, and its least direct gap is 1.58 eV. Here k is in the reciprocal axes of the conventional cell. PBE0 is meant for wide gaps. In our tests, those that it put under 5 eV were 0.5 eV too wide on average, though ZnO's and AgCl's were a little too narrow."]}, "run_times": {"this_calculation": ["The learned potential PET-MAD, first guess at the structure, which DFT may not use (34 atoms): 17 s on 4 vCPUs (AMD EPYC).", "r²SCAN single point, 3 runs (34 atoms): from 37 s (12 k-points, spin-polarised) to 87 s (4×4×4 k-mesh) on 16 vCPUs, summing to 2.9 min.", "r²SCAN single point (34 atoms, 9 k-points): 22 s on 4 vCPUs (AMD EPYC).", "r²SCAN relaxation (34 atoms, 12 k-points, 9 steps): 84 s on 16 vCPUs (AMD EPYC).", "PBE0 relaxation (34 atoms, 9 k-points, 10 steps): 5.2 min on 32 vCPUs (Intel Xeon).", "r²SCAN single point with band energies, 3 runs (34 atoms, 12 k-points): from 70 s (bands at 29 k-points) to 87 s (bands at 45 k-points) on 16 vCPUs (Intel Xeon), summing to 4.0 min.", "PBE0 single point with band energies (34 atoms, 4 k-points, bands at 2 k-points): 52 s on 32 vCPUs (AMD EPYC).", "Together these used 5.5 vCPU-hours."]}}